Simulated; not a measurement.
{"series": "the reactions of one O vacancy (at O164, a vacancy of O) in a stack of Al₂O₃ on Al₀.₂₅Ga₀.₇₅N(0001), by the reagent", "what_changes": "the reagent", "about": "These values are gathered from the members' own records, and the series may have further members that aren't given here. A pair of members is compared in the methods that have both. The methods disagree on it if two put it in opposite orders, each by more than any stated margin, and it's otherwise too close to tell if one is within that margin. Signs are counted likewise. A percentage is null where the mean size is within the margin. Agreement between methods doesn't show that they're right.", "quantities": [{"quantity": "the barrier from the start, in eV", "methods_and_checks": [{"for": ["H that leaves", "a proton that strips its H"], "about": "Plane-wave PAW DFT, with waves that fade out about a cutoff of 510 eV and end at 561, the one k-point (¼, ¼, ¼) and 0.01 eV of Gaussian smearing. A learned potential proposed each route, and r²SCAN and HSE06 each relaxed its ends and its elastic band, unless a member's note says otherwise. The other hybrids are single points on HSE06's path, and the other functionals on r²SCAN's. Each member has its own lowest route, so the partner atoms can differ, as well as what the series changes. A route has a start and an end. Each is this route's own local minimum, with the reactants or the products side by side, and their lowest form can lie well under it. Against 10 measured activation energies of H₂'s reaction with dangling bonds and of the H's loss, with zero-point terms, HSE06 was 0.35 eV off on average (16% of their size). That missed our marks, but beat predicting no change between like cases. The others' mean misses were: HISS 0.36 eV (17%), r²SCAN 0.39 eV (18%). At the Si and Ge of a channel, its barriers counted from H₂ in the gas were on average 0.33 eV too low (21%), and its energies to free an H atom 0.48 eV too high (18%). Some of the measured barriers count from H₂ dissolved in the oxide, which could move that first error by 0.1 eV (6%) either way. Those are all in Si, SiGe, SiC or SiO₂, and no other material's, passivant's or step's energy was checked. On Al₂O₃ on Al₀.₂₅Ga₀.₇₅N(0001): The disorder of so small a cell leaves a built-in field of about 0.6 V/nm in the film, in HSE06, which shifts its levels with depth. The Al₂O₃ has partly ordered, following the crystal, with its O in five planes, so it is no true glass, though its band edges are taken as the glass's."}, {"for": ["H₂"], "about": "Plane-wave PAW DFT, with waves that fade out about a cutoff of 510 eV and end at 561, the one k-point (¼, ¼, ¼) and 0.01 eV of Gaussian smearing. A learned potential proposed each route, and r²SCAN and HSE06 each relaxed its ends and its elastic band, unless a member's note says otherwise. The other hybrids are single points on HSE06's path, and the other functionals on r²SCAN's. Each member has its own lowest route, so the partner atoms can differ, as well as what the series changes. A route has a start and an end. Each is this route's own local minimum, with the reactants or the products side by side, and their lowest form can lie well under it. A site alone was relaxed once from the clean stack's structure, with no search for lower forms. Against 10 measured activation energies of H₂'s reaction with dangling bonds and of the H's loss, with zero-point terms, HSE06 was 0.35 eV off on average (16% of their size). That missed our marks, but beat predicting no change between like cases. The others' mean misses were: HISS 0.36 eV (17%), r²SCAN 0.39 eV (18%). At the Si and Ge of a channel, its barriers counted from H₂ in the gas were on average 0.33 eV too low (21%), and its energies to free an H atom 0.48 eV too high (18%). Some of the measured barriers count from H₂ dissolved in the oxide, which could move that first error by 0.1 eV (6%) either way. Those are all in Si, SiGe, SiC or SiO₂, and no other material's, passivant's or step's energy was checked. On Al₂O₃ on Al₀.₂₅Ga₀.₇₅N(0001): The disorder of so small a cell leaves a built-in field of about 0.6 V/nm in the film, in HSE06, which shifts its levels with depth. The Al₂O₃ has partly ordered, following the crystal, with its O in five planes, so it is no true glass, though its band edges are taken as the glass's."}], "members": [{"member": "H that leaves", "note": "The step is H in the O vacancy → the vacancy + H on a nearby anion, in a cell of charge +1. In r²SCAN another route's end, with the products placed otherwise, lies 0.51 eV under this one's, so the barrier from there is that much higher.", "HSE06": 2.29, "HISS": 2.44, "r²SCAN": 2.38}, {"member": "H₂", "note": "The step is the O vacancy + H₂ → 2 H on its cations. In r²SCAN the start reacted as it relaxed, so it was relaxed again with Al211–H287, Al189–H286 and Ga149–H286 held apart, at about a learned potential's distance. It is no minimum, and energies that count from it depend on that distance. In r²SCAN the program warned that the band's barrier is doubtful. In r²SCAN no point of the path is higher than its start, which stands for the top.", "HSE06": 0.2, "HISS": 0.17, "r²SCAN": 0.0, "r²SCAN+rVV10": 0.0, "RPBE": 0.0}, {"member": "a proton that strips its H", "note": "The step is H in the O vacancy + H on a nearby anion → the vacancy + H₂, in a cell of charge +2. In r²SCAN another route's start, with the reactants placed otherwise, lies 0.25 eV under this one's, so the barrier from there is that much higher.", "HSE06": 0.53, "HISS": 0.59, "r²SCAN": 0.45}], "agreement": {"margin": 0.05, "all methods": {"on_each_member's_sign": {"agree": 2, "disagree": 0, "too_close_to_tell": 1}, "on_each_pair's_order": {"agree": 3, "disagree": 0}}, "HISS against HSE06": {"on_each_member's_sign": {"agree": 3, "disagree": 0}, "on_each_pair's_order": {"agree": 3, "disagree": 0}, "mean_difference": 0.06, "mean_absolute_difference_as_percent_of_the_mean_size": 7.9, "mean_absolute_difference_in_changes_between_members_as_percent_of_their_mean_size": 8.6}, "r²SCAN against HSE06": {"on_each_member's_sign": {"agree": 2, "disagree": 0, "too_close_to_tell": 1}, "on_each_pair's_order": {"agree": 3, "disagree": 0}, "mean_difference": -0.0633, "mean_absolute_difference_as_percent_of_the_mean_size": 12.3, "mean_absolute_difference_in_changes_between_members_as_percent_of_their_mean_size": 13.9}}}, {"quantity": "the reverse barrier, in eV", "methods_and_checks": [{"for": ["H that leaves", "a proton that strips its H"], "about": "Plane-wave PAW DFT, with waves that fade out about a cutoff of 510 eV and end at 561, the one k-point (¼, ¼, ¼) and 0.01 eV of Gaussian smearing. A learned potential proposed each route, and r²SCAN and HSE06 each relaxed its ends and its elastic band, unless a member's note says otherwise. The other hybrids are single points on HSE06's path, and the other functionals on r²SCAN's. Each member has its own lowest route, so the partner atoms can differ, as well as what the series changes. A route has a start and an end. Each is this route's own local minimum, with the reactants or the products side by side, and their lowest form can lie well under it. Against 10 measured activation energies of H₂'s reaction with dangling bonds and of the H's loss, with zero-point terms, HSE06 was 0.35 eV off on average (16% of their size). That missed our marks, but beat predicting no change between like cases. The others' mean misses were: HISS 0.36 eV (17%), r²SCAN 0.39 eV (18%). At the Si and Ge of a channel, its barriers counted from H₂ in the gas were on average 0.33 eV too low (21%), and its energies to free an H atom 0.48 eV too high (18%). Some of the measured barriers count from H₂ dissolved in the oxide, which could move that first error by 0.1 eV (6%) either way. Those are all in Si, SiGe, SiC or SiO₂, and no other material's, passivant's or step's energy was checked. On Al₂O₃ on Al₀.₂₅Ga₀.₇₅N(0001): The disorder of so small a cell leaves a built-in field of about 0.6 V/nm in the film, in HSE06, which shifts its levels with depth. The Al₂O₃ has partly ordered, following the crystal, with its O in five planes, so it is no true glass, though its band edges are taken as the glass's."}, {"for": ["H₂"], "about": "Plane-wave PAW DFT, with waves that fade out about a cutoff of 510 eV and end at 561, the one k-point (¼, ¼, ¼) and 0.01 eV of Gaussian smearing. A learned potential proposed each route, and r²SCAN and HSE06 each relaxed its ends and its elastic band, unless a member's note says otherwise. The other hybrids are single points on HSE06's path, and the other functionals on r²SCAN's. Each member has its own lowest route, so the partner atoms can differ, as well as what the series changes. A route has a start and an end. Each is this route's own local minimum, with the reactants or the products side by side, and their lowest form can lie well under it. A site alone was relaxed once from the clean stack's structure, with no search for lower forms. Against 10 measured activation energies of H₂'s reaction with dangling bonds and of the H's loss, with zero-point terms, HSE06 was 0.35 eV off on average (16% of their size). That missed our marks, but beat predicting no change between like cases. The others' mean misses were: HISS 0.36 eV (17%), r²SCAN 0.39 eV (18%). At the Si and Ge of a channel, its barriers counted from H₂ in the gas were on average 0.33 eV too low (21%), and its energies to free an H atom 0.48 eV too high (18%). Some of the measured barriers count from H₂ dissolved in the oxide, which could move that first error by 0.1 eV (6%) either way. Those are all in Si, SiGe, SiC or SiO₂, and no other material's, passivant's or step's energy was checked. On Al₂O₃ on Al₀.₂₅Ga₀.₇₅N(0001): The disorder of so small a cell leaves a built-in field of about 0.6 V/nm in the film, in HSE06, which shifts its levels with depth. The Al₂O₃ has partly ordered, following the crystal, with its O in five planes, so it is no true glass, though its band edges are taken as the glass's."}], "members": [{"member": "H that leaves", "note": "The step is H in the O vacancy → the vacancy + H on a nearby anion, in a cell of charge +1. In r²SCAN another route's end, with the products placed otherwise, lies 0.51 eV under this one's, so the barrier from there is that much higher.", "HSE06": 0.04, "HISS": 0.0, "r²SCAN": 0.03}, {"member": "H₂", "note": "The step is the O vacancy + H₂ → 2 H on its cations. In r²SCAN the start reacted as it relaxed, so it was relaxed again with Al211–H287, Al189–H286 and Ga149–H286 held apart, at about a learned potential's distance. It is no minimum, and energies that count from it depend on that distance. In r²SCAN the program warned that the band's barrier is doubtful. In r²SCAN no point of the path is higher than its start, which stands for the top.", "HSE06": 2.18, "HISS": 2.39, "r²SCAN": 2.17, "r²SCAN+rVV10": 2.13, "RPBE": 1.87}, {"member": "a proton that strips its H", "note": "The step is H in the O vacancy + H on a nearby anion → the vacancy + H₂, in a cell of charge +2. In r²SCAN another route's start, with the reactants placed otherwise, lies 0.25 eV under this one's, so the barrier from there is that much higher.", "HSE06": 0.23, "HISS": 0.22, "r²SCAN": 0.22}], "agreement": {"margin": 0.05, "all methods": {"on_each_member's_sign": {"agree": 2, "disagree": 0, "too_close_to_tell": 1}, "on_each_pair's_order": {"agree": 3, "disagree": 0}}, "HISS against HSE06": {"on_each_member's_sign": {"agree": 2, "disagree": 0, "too_close_to_tell": 1}, "on_each_pair's_order": {"agree": 3, "disagree": 0}, "mean_difference": 0.0533, "mean_absolute_difference_as_percent_of_the_mean_size": 10.6, "mean_absolute_difference_in_changes_between_members_as_percent_of_their_mean_size": 11.7}, "r²SCAN against HSE06": {"on_each_member's_sign": {"agree": 2, "disagree": 0, "too_close_to_tell": 1}, "on_each_pair's_order": {"agree": 3, "disagree": 0}, "mean_difference": -0.01, "mean_absolute_difference_as_percent_of_the_mean_size": 1.2, "mean_absolute_difference_in_changes_between_members_as_percent_of_their_mean_size": 0.0}}}, {"quantity": "the reaction energy, in eV", "methods_and_checks": [{"for": ["H that leaves", "a proton that strips its H"], "about": "Plane-wave PAW DFT, with waves that fade out about a cutoff of 510 eV and end at 561, the one k-point (¼, ¼, ¼) and 0.01 eV of Gaussian smearing. A learned potential proposed each route, and r²SCAN and HSE06 each relaxed its ends and its elastic band, unless a member's note says otherwise. The other hybrids are single points on HSE06's path, and the other functionals on r²SCAN's. Each member has its own lowest route, so the partner atoms can differ, as well as what the series changes. A route has a start and an end. Each is this route's own local minimum, with the reactants or the products side by side, and their lowest form can lie well under it. Against 10 measured activation energies of H₂'s reaction with dangling bonds and of the H's loss, with zero-point terms, HSE06 was 0.35 eV off on average (16% of their size). That missed our marks, but beat predicting no change between like cases. The others' mean misses were: HISS 0.36 eV (17%), r²SCAN 0.39 eV (18%). At the Si and Ge of a channel, its barriers counted from H₂ in the gas were on average 0.33 eV too low (21%), and its energies to free an H atom 0.48 eV too high (18%). Some of the measured barriers count from H₂ dissolved in the oxide, which could move that first error by 0.1 eV (6%) either way. Those are all in Si, SiGe, SiC or SiO₂, and no other material's, passivant's or step's energy was checked. On Al₂O₃ on Al₀.₂₅Ga₀.₇₅N(0001): The disorder of so small a cell leaves a built-in field of about 0.6 V/nm in the film, in HSE06, which shifts its levels with depth. The Al₂O₃ has partly ordered, following the crystal, with its O in five planes, so it is no true glass, though its band edges are taken as the glass's."}, {"for": ["H₂"], "about": "Plane-wave PAW DFT, with waves that fade out about a cutoff of 510 eV and end at 561, the one k-point (¼, ¼, ¼) and 0.01 eV of Gaussian smearing. A learned potential proposed each route, and r²SCAN and HSE06 each relaxed its ends and its elastic band, unless a member's note says otherwise. The other hybrids are single points on HSE06's path, and the other functionals on r²SCAN's. Each member has its own lowest route, so the partner atoms can differ, as well as what the series changes. A route has a start and an end. Each is this route's own local minimum, with the reactants or the products side by side, and their lowest form can lie well under it. A site alone was relaxed once from the clean stack's structure, with no search for lower forms. Against 10 measured activation energies of H₂'s reaction with dangling bonds and of the H's loss, with zero-point terms, HSE06 was 0.35 eV off on average (16% of their size). That missed our marks, but beat predicting no change between like cases. The others' mean misses were: HISS 0.36 eV (17%), r²SCAN 0.39 eV (18%). At the Si and Ge of a channel, its barriers counted from H₂ in the gas were on average 0.33 eV too low (21%), and its energies to free an H atom 0.48 eV too high (18%). Some of the measured barriers count from H₂ dissolved in the oxide, which could move that first error by 0.1 eV (6%) either way. Those are all in Si, SiGe, SiC or SiO₂, and no other material's, passivant's or step's energy was checked. On Al₂O₃ on Al₀.₂₅Ga₀.₇₅N(0001): The disorder of so small a cell leaves a built-in field of about 0.6 V/nm in the film, in HSE06, which shifts its levels with depth. The Al₂O₃ has partly ordered, following the crystal, with its O in five planes, so it is no true glass, though its band edges are taken as the glass's."}], "members": [{"member": "H that leaves", "note": "The step is H in the O vacancy → the vacancy + H on a nearby anion, in a cell of charge +1. In r²SCAN another route's end, with the products placed otherwise, lies 0.51 eV under this one's, so the barrier from there is that much higher.", "HSE06": 2.26, "HISS": 2.44, "r²SCAN": 2.35}, {"member": "H₂", "note": "The step is the O vacancy + H₂ → 2 H on its cations. In r²SCAN the start reacted as it relaxed, so it was relaxed again with Al211–H287, Al189–H286 and Ga149–H286 held apart, at about a learned potential's distance. It is no minimum, and energies that count from it depend on that distance. In r²SCAN the program warned that the band's barrier is doubtful. In r²SCAN no point of the path is higher than its start, which stands for the top.", "HSE06": -1.98, "HISS": -2.22, "r²SCAN": -2.17, "r²SCAN+rVV10": -2.13, "RPBE": -1.87}, {"member": "a proton that strips its H", "note": "The step is H in the O vacancy + H on a nearby anion → the vacancy + H₂, in a cell of charge +2. In r²SCAN another route's start, with the reactants placed otherwise, lies 0.25 eV under this one's, so the barrier from there is that much higher.", "HSE06": 0.3, "HISS": 0.37, "r²SCAN": 0.23}], "agreement": {"margin": 0.05, "all methods": {"on_each_member's_sign": {"agree": 3, "disagree": 0}, "on_each_pair's_order": {"agree": 3, "disagree": 0}}, "HISS against HSE06": {"on_each_member's_sign": {"agree": 3, "disagree": 0}, "on_each_pair's_order": {"agree": 3, "disagree": 0}, "mean_difference": 0.00333, "mean_absolute_difference_as_percent_of_the_mean_size": 10.8, "mean_absolute_difference_in_changes_between_members_as_percent_of_their_mean_size": 9.9}, "r²SCAN against HSE06": {"on_each_member's_sign": {"agree": 3, "disagree": 0}, "on_each_pair's_order": {"agree": 3, "disagree": 0}, "mean_difference": -0.0567, "mean_absolute_difference_as_percent_of_the_mean_size": 7.7, "mean_absolute_difference_in_changes_between_members_as_percent_of_their_mean_size": 6.6}}}]}